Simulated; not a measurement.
{"formula": "FeIr5In4", "space_group": "P4/mmm", "property": "magnetic moments under pressure", "method": {"name": "r²SCAN, from cells of slightly less and more volume with the shape and atoms relaxed, at 0 K", "program": "dft", "known_error": "In our tests of r²SCAN on three strongly magnetic metals, the net moment's fall with pressure was within 12% of the measured one in two of them, but three times too small in YFe₂, and in 29 crystals whose d ln m/d ln V was 1 or more, another meta-GGA found no magnetic order in half, and typically differed by a factor of two in the rest."}, "notes": ["The values leave out spin–orbit coupling.", "The remaining notes are on the crystal's structure and ground state.", "r²SCAN puts the magnetic metals Cr, Fe and Co too low in energy beside many of their compounds, so one that has been made can seem unstable, most of all where that element is among its competing phases.", "r²SCAN can give a metal moments that are too large, or that the real one lacks, and can choose the wrong order."], "caution": "The crystal's structure or ground state is in some doubt; see the notes after the results.", "values": {"log_moment_slope_with_log_volume": 0.53, "hydrostatic_bulk_modulus_GPa": 205}, "structure": {"cell": {"a": 3.051, "c": 17.336}, "sites": [["Fe", "1a", 0, 0, 0], ["Ir", "1d", 0.5, 0.5, 0.5], ["Ir", "2h", 0.5, 0.5, 0.0839], ["Ir", "2h", 0.5, 0.5, 0.2928], ["In", "2g", 0, 0, 0.1901], ["In", "2g", 0, 0, 0.3966]], "relaxed_in": "r²SCAN", "starting_structure": "a guess, made by putting other elements into a known structure and scaling its cell"}, "ground_state": {"method": "r²SCAN", "program": "dft", "energy_above_hull_meV_per_atom": 72, "magnetic_order": "antiferromagnetic", "kind_of_order_is_decided_in_this_method": false}, "notes_on_the_results": {"notes": ["With 2% less and more volume (steps of 0.02 in ln V), and the shape and atoms relaxed, in the same magnetic order, the pressure changes by +4.30 and −3.88 GPa, which is a bulk modulus of 205 GPa. Each 1% of volume changes a by 0.34% and c by 0.32%.", "The integral of the spin density's size, which is 0.49 μB per atom, changes by −1.04% when squeezed and by +1.08% when stretched, so d ln m/d ln V is 0.53.", "The remaining notes are on the crystal's structure and ground state.", "The magnetic order is undecided, since the lowest states are too close to rank with confidence."]}, "run_times": {"this_property": ["r²SCAN relaxation in a fixed cell, 7 runs (20 atoms, 256 k-points, spin-polarised): from 24 s (2 steps) to 65 s (3 steps) on 16 vCPUs, summing to 4.5 min."]}}